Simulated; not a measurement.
{"material": "amorphous SiO₂/largely crystalline HfO₂ with an oxide layer of 75% Ta and 25% P", "family": "dipole layers between amorphous silica and largely crystalline hafnia", "design": {"dopant": "Ta", "codopant": "P", "share": 25}, "added_cations_1e14_per_cm2": {"P": 1.81, "Ta": 5.44}, "method": "Learned potentials made this structure. NEP89 quenched the two films, and PET-MAD relaxed them, and then, with every mass set to 25 u, melted the middle of the stack at 5000 K, held it at 3200 K for 4.5 ps, cooled it to 1400 K in 9 ps and then to 100 K, and relaxed it. r²SCAN at 500 eV (PAW, Γ point, dipole correction) then relaxed it for up to 12 steps, towards 0.12 eV/Å. Atoms tagged 0 stayed where the potentials put them, and those tagged 2 moved as one body. The undoped stacks' and crystalline oxides' values were calculated beforehand in the DFT code, with the same PAW files. A threshold shift is the vacuum step of a blank, which is the same stack with a layer of HfO₂, less this stack's. In trials with P alone, no chain of bonds joined the silica to the hafnia in 3 of 16 cells. The shift of such a cell is that of two separate faces with the oxide between them, and not of a bonded gate stack.", "check_against_measurements": "This method missed its check: for six elements, differences between mean shifts were 0.32 V off, where 0.25 was allowed and predicting no change gives 0.44. That supports a large change's direction, and not its size. The other quantities are unchecked.", "limits": "There is no silicon channel, gate metal or fixed charge, and the layer was put at the interface by hand. The potentials have no explicit long-range electrostatics. PET-MAD's energies favour large dipoles more than r²SCAN's do, so it probably exaggerates differences between layers. The slab's free faces can set its gap. The melt's height is fixed by an assumed volume for each oxide, which the added thickness mostly repeats.", "note": "This is one small glass. Its step scatters from glass to glass by 0.6 to 1.2 V, depending on the layer, so only the mean of many is a prediction. A state's shares are as the DFT code divides it among the atoms, and another division would give other shares.", "zero_of_the_shifts": "The blank only adds HfO₂ to HfO₂, which should shift nothing, yet its vacuum step lies 0.26 ± 0.05 V from that of the stack with no layer, for an unknown cause. So the zero of these shifts is unsure by about that much, and those from the blank were mostly more negative than the measured ones. This layer's mean shift is negative from the blank and positive from the stack with no layer, so the calculation doesn't show which way it moves a threshold.", "threshold_shift_of_all_cells_V": {"mean": -0.209, "standard_error": 0.077, "cells": 125, "mean_from_the_stack_with_no_layer": 0.042}, "r2SCAN": {"vacuum_step_hafnia_less_silica_eV": -0.718, "slab_gap_eV": 3.237, "highest_filled_state_shares": {"O": 0.96, "Si": 0.0, "Hf": 0.04, "P": 0.0, "Ta": 0.0}, "lowest_empty_state_shares": {"O": 0.36, "Si": 0.0, "Hf": 0.1, "P": 0.0, "Ta": 0.53}, "threshold_shift_V": -0.633, "largest_force_left_eV_per_angstrom": 0.102, "dopants": {"P": {"effective_coordination_number": 3.88, "oxygen_bond_angstrom": 1.544, "share_of_its_oxygens_on_Si": 0.12, "share_of_its_oxygens_on_Hf": 0.25}, "Ta": {"effective_coordination_number": 5.21, "oxygen_bond_angstrom": 1.947, "share_of_its_oxygens_on_Si": 0.04, "share_of_its_oxygens_on_Hf": 0.76}}, "Si_O_Si_bridges": 47, "oxygens_on_one_Si": 2, "O_O_bonds": 0}, "structure_from_the_learned_potentials": {"cell_angstrom": [10.5, 10.5, 30.0], "elements": "O O O O Si O O Si O Si O Si O O O O O Si Si O O Si Si Si O Si O O O Si O O O Si Si O O O Si O Si O O Si O Si O O Si O O O O O Si O O O O O O Si O Si Si O O O Si O O Si O O Hf O O O O O Hf O Hf Hf O O O Hf Hf O Hf Hf O O Hf Hf O O O O O O O O O Hf O O Hf Hf O O O O O O O Hf O O O Hf Hf Hf O Hf Hf O O O Hf O O O Hf O O O Hf O Hf O Hf O O P O O O O Ta Ta O O O O Ta O O O O Ta O O O O Ta P O O Ta O", "tags": "1110101011001110101010100111111101010000011100000000000110011100111100011122121222121121222221111111221212212122121121211121112222122112211121221111111111111111111111111111", "positions_angstrom": [[2.616, 5.609, 11.669], [7.75, 8.376, 9.894], [9.748, 2.162, 12.244], [5.884, 2.443, 5.73], [0.716, 1.676, 11.661], [0.564, 1.267, 5.645], [7.21, 1.912, 12.413], [8.22, 1.629, 8.53], [8.735, 6.038, 9.68], [3.865, 5.156, 10.681], [4.979, 0.571, 7.496], [3.121, 4.092, 7.913], [6.835, 9.775, 12.176], [0.513, 9.238, 9.897], [1.131, 7.906, 12.086], [8.508, 2.124, 5.491], [9.316, 9.278, 11.898], [9.2, 8.319, 6.108], [1.507, 8.167, 9.21], [8.0, 7.351, 5.502], [5.611, 1.212, 9.882], [5.835, 0.018, 8.749], [7.877, 8.62, 11.526], [1.862, 1.843, 9.008], [3.276, 1.653, 5.862], [4.391, 7.758, 9.32], [8.398, 2.088, 10.052], [3.183, 4.928, 9.251], [10.35, 5.635, 11.794], [1.216, 6.424, 11.375], [8.166, 4.276, 11.598], [1.103, 6.694, 9.768], [7.012, 6.582, 7.778], [8.78, 5.76, 11.296], [3.934, 6.487, 6.4], [3.004, 8.45, 9.779], [9.583, 1.3, 7.727], [5.411, 6.386, 5.706], [4.66, 1.943, 6.68], [0.157, 7.94, 5.458], [6.974, 6.236, 6.177], [1.04, 0.133, 12.014], [3.112, 1.778, 10.065], [8.337, 2.657, 11.56], [1.915, 0.639, 7.916], [9.534, 1.0, 6.124], [1.792, 3.168, 8.045], [2.84, 7.321, 5.541], [8.152, 7.243, 8.739], [7.395, 0.229, 8.342], [2.162, 9.77, 5.655], [4.149, 7.168, 7.842], [7.429, 4.682, 5.859], [3.195, 5.057, 6.625], [1.643, 8.293, 6.038], [4.774, 1.211, 12.24], [4.78, 6.529, 10.375], [9.048, 9.944, 5.856], [7.467, 2.858, 7.772], [7.993, 7.025, 12.03], [4.602, 3.703, 11.044], [6.22, 0.701, 12.859], [4.41, 3.12, 7.769], [1.981, 0.748, 6.27], [4.537, 2.024, 10.82], [0.643, 1.899, 10.064], [5.403, 9.03, 9.187], [1.564, 2.632, 12.67], [7.337, 3.072, 6.164], [9.196, 7.953, 7.71], [1.437, 8.235, 7.635], [0.382, 9.244, 11.522], [9.222, 1.879, 19.672], [0.122, 5.61, 20.463], [2.266, 0.384, 24.114], [0.514, 6.782, 24.538], [0.005, 3.966, 18.249], [2.27, 9.63, 22.53], [4.306, 7.8, 16.316], [5.767, 9.638, 22.526], [9.265, 0.385, 24.112], [5.767, 7.111, 22.727], [7.248, 1.819, 19.062], [5.766, 0.388, 24.11], [7.367, 3.066, 20.884], [0.416, 8.417, 20.937], [5.766, 1.861, 22.72], [2.058, 4.631, 17.148], [7.518, 8.224, 23.01], [7.517, 4.342, 24.483], [5.766, 5.637, 24.115], [0.518, 2.97, 23.012], [4.018, 4.341, 24.486], [0.678, 3.084, 20.757], [9.332, 7.227, 20.273], [8.878, 3.696, 16.735], [2.622, 5.768, 18.932], [4.363, 5.788, 20.724], [6.242, 9.971, 16.393], [2.052, 10.04, 16.487], [0.516, 4.34, 24.483], [9.267, 7.106, 22.717], [2.338, 0.719, 19.59], [7.52, 6.784, 24.537], [5.472, 0.842, 19.979], [7.517, 2.974, 23.009], [2.266, 7.103, 22.724], [7.595, 8.314, 20.913], [4.015, 8.222, 23.014], [3.981, 1.964, 19.179], [7.517, 9.592, 24.485], [0.515, 9.59, 24.48], [9.368, 5.646, 16.47], [2.267, 1.853, 22.722], [0.258, 10.365, 18.473], [4.143, 8.403, 20.719], [4.014, 6.783, 24.542], [6.092, 4.647, 20.272], [9.268, 1.856, 22.722], [7.9, 5.616, 20.425], [3.732, 3.147, 20.807], [9.264, 4.027, 20.201], [4.016, 2.974, 23.012], [2.132, 4.509, 20.463], [7.967, 3.766, 18.541], [0.543, 1.912, 18.865], [2.266, 5.634, 24.115], [5.766, 4.389, 22.528], [4.016, 1.533, 24.538], [4.018, 9.591, 24.487], [0.038, 10.416, 16.376], [7.515, 1.535, 24.535], [9.264, 9.634, 22.527], [2.365, 3.158, 18.594], [6.003, 9.446, 20.412], [9.267, 4.383, 22.526], [0.516, 1.531, 24.541], [0.411, 8.396, 15.674], [1.544, 9.317, 19.574], [7.394, 10.188, 18.906], [9.266, 5.636, 24.109], [5.587, 3.167, 18.938], [0.517, 8.219, 23.009], [2.269, 4.382, 22.53], [6.785, 7.207, 16.442], [6.037, 0.986, 16.123], [6.912, 4.366, 16.125], [1.523, 3.497, 15.569], [8.896, 9.126, 16.653], [6.122, 1.026, 14.54], [0.468, 2.66, 14.301], [5.659, 5.615, 16.408], [3.918, 4.807, 16.602], [5.513, 5.838, 18.464], [5.624, 8.322, 18.738], [10.088, 1.837, 16.993], [2.339, 8.203, 16.324], [4.767, 1.442, 16.813], [1.399, 6.492, 16.692], [0.29, 0.865, 14.633], [5.186, 8.75, 14.0], [4.154, 7.004, 19.287], [2.892, 7.759, 14.478], [9.348, 3.417, 14.722], [7.259, 1.703, 16.814], [0.274, 7.724, 18.633], [7.158, 8.721, 17.519], [4.464, 7.689, 14.69], [2.834, 8.28, 18.363], [8.402, 7.419, 18.424], [9.92, 7.316, 17.011], [5.044, 6.246, 14.591]]}, "structure_after_r2SCAN": {"cell_angstrom": [10.5, 10.5, 30.0], "elements": "O O O O Si O O Si O Si O Si O O O O O Si Si O O Si Si Si O Si O O O Si O O O Si Si O O O Si O Si O O Si O Si O O Si O O O O O Si O O O O O O Si O Si Si O O O Si O O Si O O Hf O O O O O Hf O Hf Hf O O O Hf Hf O Hf Hf O O Hf Hf O O O O O O O O O Hf O O Hf Hf O O O O O O O Hf O O O Hf Hf Hf O Hf Hf O O O Hf O O O Hf O O O Hf O Hf O Hf O O P O O O O Ta Ta O O O O Ta O O O O Ta O O O O Ta P O O Ta O", "tags": "1110101011001110101010100111111101010000011100000000000110011100111100011122121222121121222221111111221212212122121121211121112222122112211121221111111111111111111111111111", "positions_angstrom": [[2.625, 5.533, 11.662], [7.731, 8.348, 9.892], [9.727, 1.931, 12.178], [5.884, 2.443, 5.73], [0.694, 1.549, 11.566], [0.564, 1.267, 5.645], [7.196, 1.866, 12.423], [8.22, 1.629, 8.53], [8.734, 6.015, 9.662], [3.889, 5.136, 10.678], [4.979, 0.571, 7.496], [3.121, 4.092, 7.913], [6.821, 9.718, 12.109], [0.38, 9.054, 9.846], [1.121, 7.819, 12.044], [8.508, 2.124, 5.491], [9.299, 9.195, 11.929], [9.2, 8.319, 6.108], [1.487, 8.08, 9.198], [8.0, 7.351, 5.502], [5.609, 1.216, 9.871], [5.835, 0.018, 8.749], [7.864, 8.541, 11.523], [1.862, 1.843, 9.008], [3.276, 1.653, 5.862], [4.37, 7.758, 9.327], [8.367, 2.067, 10.049], [3.214, 4.914, 9.249], [10.357, 5.56, 11.751], [1.227, 6.335, 11.346], [8.206, 4.2, 11.607], [1.15, 6.583, 9.731], [7.012, 6.582, 7.778], [8.79, 5.691, 11.27], [3.934, 6.487, 6.4], [2.967, 8.426, 9.782], [9.583, 1.3, 7.727], [5.411, 6.386, 5.706], [4.66, 1.943, 6.68], [0.157, 7.94, 5.458], [6.974, 6.236, 6.177], [1.091, 0.008, 11.793], [3.098, 1.779, 10.07], [8.35, 2.58, 11.572], [1.915, 0.639, 7.916], [9.534, 1.0, 6.124], [1.792, 3.168, 8.045], [2.84, 7.321, 5.541], [8.152, 7.243, 8.739], [7.395, 0.229, 8.342], [2.162, 9.77, 5.655], [4.149, 7.168, 7.842], [7.429, 4.682, 5.859], [3.195, 5.057, 6.625], [1.643, 8.293, 6.038], [4.762, 1.162, 12.204], [4.774, 6.527, 10.376], [9.048, 9.944, 5.856], [7.467, 2.858, 7.772], [7.992, 6.946, 12.008], [4.626, 3.682, 11.037], [6.215, 0.622, 12.765], [4.41, 3.12, 7.769], [1.981, 0.748, 6.27], [4.531, 2.014, 10.808], [0.61, 1.909, 10.006], [5.378, 9.038, 9.192], [1.568, 2.399, 12.638], [7.337, 3.072, 6.164], [9.196, 7.953, 7.71], [1.437, 8.235, 7.635], [0.34, 9.128, 11.469], [9.448, 1.316, 19.337], [0.286, 5.042, 20.127], [2.508, -0.268, 23.826], [0.756, 6.131, 24.25], [0.215, 3.375, 17.939], [2.511, 8.979, 22.242], [4.502, 7.26, 15.975], [6.009, 8.986, 22.239], [9.507, -0.267, 23.824], [6.008, 6.459, 22.439], [7.448, 1.223, 18.862], [6.008, -0.264, 23.823], [7.594, 2.437, 20.626], [0.654, 7.811, 20.625], [6.008, 1.209, 22.433], [2.212, 4.083, 16.941], [7.759, 7.573, 22.722], [7.759, 3.69, 24.196], [6.008, 4.985, 23.827], [0.76, 2.318, 22.724], [4.259, 3.69, 24.199], [0.919, 2.491, 20.464], [9.535, 6.645, 19.982], [9.014, 3.154, 16.558], [2.781, 5.202, 18.698], [4.546, 5.102, 20.423], [6.428, 9.447, 16.082], [2.216, 9.44, 16.175], [0.758, 3.688, 24.196], [9.509, 6.454, 22.43], [2.528, 0.102, 19.238], [7.761, 6.133, 24.249], [5.672, 0.219, 19.729], [7.759, 2.323, 22.722], [2.508, 6.451, 22.436], [7.802, 7.709, 20.623], [4.257, 7.571, 22.726], [4.202, 1.301, 18.851], [7.759, 8.94, 24.197], [0.757, 8.938, 24.193], [9.481, 5.089, 16.258], [2.508, 1.201, 22.435], [0.409, 9.815, 18.141], [4.387, 7.731, 20.455], [4.256, 6.131, 24.254], [6.34, 4.031, 19.991], [9.509, 1.204, 22.435], [8.107, 5.035, 20.194], [3.974, 2.471, 20.535], [9.507, 3.459, 19.972], [4.258, 2.322, 22.724], [2.481, 3.838, 20.199], [8.125, 3.241, 18.355], [0.76, 1.344, 18.545], [2.508, 4.982, 23.828], [6.008, 3.737, 22.241], [4.258, 0.881, 24.25], [4.26, 8.94, 24.199], [0.195, 9.814, 16.045], [7.757, 0.883, 24.248], [9.506, 8.982, 22.239], [2.604, 2.582, 18.344], [6.211, 8.823, 20.137], [9.509, 3.731, 22.238], [0.758, 0.88, 24.254], [0.587, 7.817, 15.349], [1.696, 8.716, 19.209], [7.591, 9.591, 18.625], [9.508, 4.984, 23.822], [5.797, 2.55, 18.693], [0.759, 7.568, 22.721], [2.51, 3.73, 22.243], [6.952, 6.645, 16.139], [6.166, 0.459, 15.982], [7.045, 3.774, 15.887], [1.799, 2.836, 15.445], [9.051, 8.544, 16.312], [6.081, 0.712, 14.442], [0.574, 2.1, 14.281], [5.822, 5.055, 16.124], [4.063, 4.31, 16.367], [5.722, 5.264, 18.182], [5.796, 7.752, 18.434], [10.308, 1.298, 16.609], [2.52, 7.603, 16.018], [4.909, 0.804, 16.773], [1.54, 5.919, 16.387], [0.351, 0.25, 14.31], [5.367, 8.095, 13.614], [4.349, 6.385, 19.016], [3.063, 7.144, 14.171], [9.503, 2.981, 14.578], [7.388, 1.176, 16.638], [0.454, 7.19, 18.295], [7.326, 8.144, 17.234], [4.637, 7.079, 14.361], [3.042, 7.673, 18.047], [8.577, 6.885, 18.136], [10.083, 6.76, 16.694], [5.204, 5.63, 14.292]]}, "run_times": ["melt and quench of 2 cells with the learned potential PET-MAD, 64 runs (172 atoms): 3,131 to 8,071 s each on 4 vCPUs (AMD EPYC).", "r²SCAN relaxation, 128 runs (172 atoms): 114 to 1,486 s each on 16 vCPUs (AMD EPYC, Intel Xeon).", "HSE06 single point, 4 runs (172 atoms): 612 to 1,026 s each on 16 vCPUs (AMD EPYC, Intel Xeon)."]}